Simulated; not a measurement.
{"formula": "Zn3PI2Br", "space_group": "Pm", "property": "effective masses", "method": {"name": "r²SCAN+rVV10 without spin–orbit coupling or phonons, as the bare bands' conductivity masses, averaged over each edge's carriers at 300 K", "program": "The DFT code and BoltzTraP2 26.3.1", "known_error": "In our tests against HSE06 with spin–orbit coupling, r²SCAN's mean masses were 8% off for the electrons of 12 semiconductors and 13% off for the holes of nine, which were mostly too light."}, "notes": ["A carrier's mass is the harmonic mean over directions.", "The distance to the next band is the least at one k-point, among the states within 0.1 eV of the edge.", "Spin–orbit coupling on its heavy atoms can change the masses markedly.", "The remaining notes are on the crystal's structure and ground state.", "The gap in r²SCAN+rVV10 is typically 20 to 30% too narrow, by our tests."], "values": {"electron_mass_mₑ": 0.23, "electron_masses_by_direction_mₑ": {"at 7° from the normal to the ab plane": 0.2, "along b": 0.23, "at 7° from a": 0.27}, "electron_density_of_states_mass_mₑ": 0.23, "effective_density_of_conduction_states_at_300_K_per_cm3": 2.7e+18, "conduction_bottom_at": "Γ", "distance_to_the_next_conduction_band_eV": 0.85, "hole_mass_mₑ": 0.56, "hole_masses_by_direction_mₑ": {"along b": 0.22, "at 2° from a": 1.6, "at 2° from the normal to the ab plane": 7.0}, "hole_density_of_states_mass_mₑ": 1.3, "effective_density_of_valence_states_at_300_K_per_cm3": 3.5e+19, "valence_top_at": "Γ", "distance_to_the_next_valence_band_eV": 0.18}, "structure": {"cell": {"a": 6.813, "b": 4.067, "c": 7.034, "beta": 90.21}, "sites": [["Zn", "1a", 0, 0, 0], ["Zn", "1a", 0.458, 0, 0.7277], ["Zn", "1b", 0.0316, 0.5, 0.5773], ["P", "1a", 0.1242, 0, 0.6985], ["I", "1a", 0.6214, 0, 0.0617], ["I", "1b", 0.6259, 0.5, 0.5343], ["Br", "1b", 0.1134, 0.5, 0.2024]], "relaxed_in": "r²SCAN+rVV10", "starting_structure": "a calculated one, made by putting other elements into a structure from the Materials Project or the Crystallography Open Database and relaxing it with the learned potential PET-OMat"}, "ground_state": {"method": "r²SCAN+rVV10", "program": "dft", "energy_above_hull_meV_per_atom": 10, "magnetic_order": "none"}, "run_times": {"this_property": ["r²SCAN+rVV10 single point with band energies (7 atoms, 48 k-points, bands at 78 k-points): 25 s on 4 vCPUs (Intel Xeon).", "r²SCAN+rVV10 single point with band energies, 5 runs (7 atoms, 48 k-points): from 6 s (bands at 131 k-points) to 20 s (bands at 320 k-points) on 16 vCPUs (Intel Xeon), summing to 74 s.", "BoltzTraP2, band interpolation and Boltzmann transport (7 atoms, 5 bands, 608 irreducible k-points): 22 s on 4 vCPUs (Intel Xeon).", "Together these used 23 vCPU-minutes."]}}